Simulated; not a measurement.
{"formula": "Cu2CrO4", "space_group": "I4_1/amd", "property": "Bader charges", "method": {"name": "r²SCAN+U (U = 3 eV on Cu and 1 eV on Cr), with Bader's analysis of the density", "program": "our DFT code", "known_error": "In our tests on over 100 crystals, our DFT code's and VASP's mean charges of an element differed by 0.01 e in the median, and by about 0.3 e at most, in perchlorates, where our DFT code's match a calculation with all the electrons."}, "notes": ["A Bader charge is not an oxidation state: in a salt it's usually smaller, and in an alloy it also counts how the atoms share the space.", "Our own script averages the atoms' charges, and gives any maximum of the density on a bond between two like atoms of a non-metal or metalloid to those atoms.", "The remaining notes are on the crystal's structure and ground state.", "In our tests on ten oxides and oxychlorides of divalent Cu, the gap in r²SCAN with a U missed measured ones by 0.4 eV on average, and was from 1.0 too narrow to 0.4 too wide.", "r²SCAN+U can choose the wrong magnetic order, or give one to a crystal that really has none.", "With a U, an order of the d orbitals can distort a crystal far more than it really does."], "caution": "The crystal's structure or ground state is in some doubt; see the notes after the results.", "structure": {"origin_choice": 2, "cell": {"a": 5.591, "c": 9.481}, "sites": [["Cu", "8c", 0, 0, 0], ["Cr", "4b", 0, 0.25, 0.375], ["O", "16h", 0, 0.0057, 0.7359]], "relaxed_in": "r²SCAN+U (U = 3 eV on Cu and 1 eV on Cr)", "starting_structure": "a calculated one from the Open Quantum Materials Database"}, "values": {"mean_charges_e": {"Cu": 1.21, "Cr": 2.03, "O": -1.11}, "mean_basin_volumes_Å3": {"Cu": 9.1, "Cr": 8.2, "O": 11.9}}, "ground_state": {"method": "r²SCAN+U", "program": "our DFT code", "energy_above_hull_meV_per_atom": 97, "magnetic_order": "ferrimagnetic"}, "notes_on_the_results": {"notes": ["The remaining notes are on the crystal's structure and ground state.", "The crystal's relaxation moved far from the starting structure.", "The crystal's relaxation began in space group Fd-3m with 14 atoms in the primitive cell, and didn't keep that symmetry."]}, "run_times": {"this_property": ["Our DFT code, r²SCAN+U single point with Bader charges (14 atoms, 600 k-points, spin-polarised): 34 s on 16 vCPUs (Intel Xeon)."]}}